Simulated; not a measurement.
{"formula": "AgS2Cl", "space_group": "C2/m", "property": "orbital make-up of the electronic states", "method": {"name": "r²SCAN+rVV10, with Löwdin's projections of the states", "program": "our DFT code", "known_error": "In our tests on 61 crystals, our DFT code and VASP agreed within 0.05 eV on a centre and 1 point on a share nine times in ten, but another choice of orbitals often changes a share by 10 to 60% of itself, and typically moves a centre by 0.1 eV, or by 0.3 for an early metal's d and 0.7 for a metal's p."}, "notes": ["Our DFT code projects the states on free atoms' orbitals, made orthogonal by Löwdin's method, and our own script averages over energy, so counts and shares are approximate.", "A shell's centre is the mean energy of the middle 80% of its filled states, over all its element's atoms, and its marks are the means around their 10% and 90% points. Its count includes its share of the bonds, so a formally empty shell has one too.", "Energies are from the valence-band top, and states are counted down to −12 eV, or −17 for S 3p and Cl 3p. A shell may have gaps between its marks, so its centre is a mean and needn't be a level. Weight in a distant band can pull a mark far out, and the centre too.", "The shares of the highest filled and the lowest empty state are means over any states that are degenerate with them. Those within 0.3 eV can differ, since a flatter band nearby can outweigh that state.", "The rest of the states lies in shells that aren't named, such as most elements' outer s, or in no orbital, as between the atoms. Most metals' empty p shells aren't projected on, so their neighbours' counts and shares take in part of that weight.", "The remaining notes are on the crystal's structure and ground state.", "r²SCAN+rVV10 puts Cu's and Ag's filled d levels too high, so such a compound's gap is typically 0.6 to 1.1 eV too narrow, and can close."], "values": {"filled_shells": {"Ag 4d": {"electrons_per_atom": 9.8, "centre_eV": -3.12, "lower_mark_eV": -4.5, "upper_mark_eV": -1.3}, "S 3p": {"electrons_per_atom": 4.1, "centre_eV": null, "lower_mark_eV": null, "upper_mark_eV": -1.2}, "Cl 3p": {"electrons_per_atom": 5.6, "centre_eV": -2.83, "lower_mark_eV": -4.7, "upper_mark_eV": -0.8}}, "shares_within_0.3_eV_of_the_valence_band_top_percent": {"S 3p": 45, "Ag 4d": 30, "Cl 3p": 21, "the rest": 4}, "shares_within_0.3_eV_of_the_conduction_band_bottom_percent": {"S 3p": 75, "Cl 3p": 8, "Ag 4d": 7, "the rest": 10}, "shares_of_the_highest_filled_state_percent": {"S 3p": 39, "Ag 4d": 32, "Cl 3p": 24, "the rest": 5}, "shares_of_the_lowest_empty_state_percent": {"S 3p": 67, "Cl 3p": 12, "Ag 4d": 10, "the rest": 11}}, "structure": {"cell": {"a": 13.352, "b": 3.919, "c": 7.434, "beta": 113.02}, "sites": [["Ag", "2a", 0, 0, 0], ["Ag", "2d", 0, 0.5, 0.5], ["S", "4i", 0.1568, 0, 0.5321], ["S", "4i", 0.1881, 0, 0.3025], ["Cl", "4i", 0.411, 0, 0.1398]], "relaxed_in": "r²SCAN+rVV10", "starting_structure": "a calculated one from the Alexandria database"}, "ground_state": {"method": "r²SCAN+rVV10", "program": "our DFT code", "energy_above_hull_meV_per_atom": 37, "magnetic_order": "none"}, "notes_on_the_results": {"notes": ["Part of S 3p lies far down, among the s bands, which pull its lower mark down to −7.7 eV, and can pull its centre too, which comes out at −4.07 eV, so neither is given as a value.", "The remaining notes are on the crystal's structure and ground state.", "The crystal's relaxation began in space group P-1 with 8 atoms in the primitive cell, and ended within 0.03 Å of the higher symmetry of space group C2/m."]}, "run_times": {"this_property": ["Our DFT code, r²SCAN+rVV10 single point with density of states (8 atoms, 200 k-points, 1,080-point k-mesh for the density of states): 37 s on 16 vCPUs (Intel Xeon)."]}}